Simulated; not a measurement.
{"formula": "ZnSc2GeO6", "space_group": "R3", "property": "lattice thermal conductivity", "of": {"temperature_K": 600}, "method": {"name": "the phonons' Boltzmann equation with three-phonon, four-phonon and isotope scattering, and wave-like tunnelling between branches, on forces from r²SCAN", "program": "The DFT code, phono3py 4.13 and FourPhonon 1.3, with our own scripts for the force constants", "known_error": "In our test of r²SCAN near 300 K on 7 crystals with such strongly damped phonons, it was typically a factor of 1.4 from the measured value, and mostly too low."}, "notes": ["The crystal is taken as perfectly ordered, and any mixing of its elements on one kind of site, as in a solid solution, would usually lower the conductivity, and greatly if their masses differ widely.", "The conductivity is a mean over directions, for the perfect lattice as it is at 0 K, whether or not that survives to this temperature.", "The force constants were fitted to the forces in 142 randomly displaced supercells, with Born charges found by perturbation theory with r²SCAN.", "The strongest bonds set the cubic forces' share, which says little of a loosely held atom.", "The carriers' medians are weighted by the heat that each mode carries, and that of the free path needn't be the product of the other two. These medians follow whichever modes still carry the heat, so more scattering can raise them.", "Branches are counted from the lowest at each wavevector.", "The phonons' mesh has 1,089 wavevectors, and a listed mode's share of the heat is that of all its equivalent wavevectors together. The modes nearest Γ also stand for the longer waves that the mesh misses, so their shares, and those of the lowest frequencies, depend on the mesh. The four-phonon rates are sampled at random, so the lifetime and share of a mode that is scattered mostly that way can be far off.", "Tunnelling between branches is in the conductivity, and is left out of the shares of the heat and of the medians.", "An element's sites are numbered in the order in which the structure lists them.", "Wavevectors q are in the reciprocal axes of the conventional cell.", "The remaining notes are on the crystal's structure and ground state.", "The gap in r²SCAN is typically 20 to 30% too narrow, by our tests."], "caution": "Some of these results are doubtful; see the notes after them.", "structure": {"cell": {"a": 5.185, "c": 13.893}, "sites": [["Zn", "3a", 0, 0, 0], ["Sc", "3a", 0, 0, 0.2218], ["Sc", "3a", 0, 0, 0.729], ["Ge", "3a", 0, 0, 0.5212], ["O", "9b", 0.0349, 0.3376, 0.1233], ["O", "9b", 0.0447, 0.6617, 0.2818]], "relaxed_in": "r²SCAN", "starting_structure": "a calculated one from the Alexandria database"}, "values": {"conductivity_W_per_m_K": 2.9, "conductivity_by_axis_W_per_m_K": {"a": 2.9, "b": 2.9, "c": 3.0}, "isotopically_pure_conductivity_W_per_m_K": 2.9, "conductivity_in_100_nm_grains_W_per_m_K": 2.5, "frequency_below_which_heat_is_carried_in_100_nm_grains_cm-1": {"50%": 76, "90%": 280}, "percent_of_heat_by_the_lowest_three_branches_in_100_nm_grains": 71, "lattice_thermal_diffusivity_mm2_per_s": 0.83, "isochoric_heat_capacity_MJ_per_m3_K": 3.55, "heat_carriers": {"median_free_path_nm": 17, "median_speed_km_per_s": 3.5, "median_lifetime_ps": 4.0, "percent_of_heat_capacity_that_carries_half_the_heat": 0.44}, "frequency_below_which_heat_is_carried_cm-1": {"50%": 69, "90%": 245}, "percent_of_heat_by_frequency_cm-1": {"0 to 50": 27, "50 to 100": 44, "100 to 150": 10, "150 to 200": 5, "200 to 250": 4, "250 to 300": 2, "300 to 350": 2, "350 to 400": 1, "over 400": 4}, "percent_of_heat_by_branch": {"1": 23, "2": 36, "3": 18, "4": 4, "5": 3, "6": 2, "7 to 30": 14}, "modes_that_carry_the_most_heat": [{"branch": 2, "at": "q = (1/11, 0, 0)", "equivalent_wavevectors": 6, "frequency_cm-1": 26, "speed_km_per_s": 4.0, "lifetime_ps": 23, "percent_of_heat": 5.5}, {"branch": 3, "at": "q = (1/11, 0, 0)", "equivalent_wavevectors": 6, "frequency_cm-1": 52, "speed_km_per_s": 7.4, "lifetime_ps": 6.0, "percent_of_heat": 5.1}, {"branch": 1, "at": "q = (1/11, 0, 0)", "equivalent_wavevectors": 6, "frequency_cm-1": 24, "speed_km_per_s": 3.5, "lifetime_ps": 22, "percent_of_heat": 4.2}, {"branch": 1, "at": "q = (0, 1/11, 1/3)", "equivalent_wavevectors": 6, "frequency_cm-1": 42, "speed_km_per_s": 4.0, "lifetime_ps": 16, "percent_of_heat": 3.9}, {"branch": 2, "at": "q = (0, 1/11, 1/3)", "equivalent_wavevectors": 6, "frequency_cm-1": 43, "speed_km_per_s": 4.0, "lifetime_ps": 13, "percent_of_heat": 3.5}, {"branch": 2, "at": "q = (1/11, 0, 1/3)", "equivalent_wavevectors": 6, "frequency_cm-1": 43, "speed_km_per_s": 4.0, "lifetime_ps": 13, "percent_of_heat": 3.4}, {"branch": 3, "at": "q = (0, 0, 1/3)", "equivalent_wavevectors": 2, "frequency_cm-1": 55, "speed_km_per_s": 6.7, "lifetime_ps": 10, "percent_of_heat": 3.4}, {"branch": 3, "at": "q = (1/11, 0, 1/3)", "equivalent_wavevectors": 6, "frequency_cm-1": 74, "speed_km_per_s": 6.6, "lifetime_ps": 3.7, "percent_of_heat": 2.6}], "heat_capacity_weighted_anharmonic_linewidth_percent_of_frequency": 5.1, "cubic_forces_at_classical_thermal_displacements_percent_of_harmonic": 21, "four_phonon_percent_of_heat_carrying_phonons_scattering": 20, "tunnelling_percent_of_conductivity": 25}, "ground_state": {"method": "r²SCAN", "program": "dft", "energy_above_hull_meV_per_atom": 63, "magnetic_order": "none"}, "notes_on_the_results": {"notes": ["The conductivity would be 21% higher without four-phonon scattering, and unchanged in the relaxation-time approximation.", "Our own correction for the longest sound waves, which phono3py's mesh samples poorly, gives 12% of the conductivity.", "The grains' walls are taken to scatter every phonon. The conductivity in grains includes 0.74 W/(m K) of tunnelling, which was calculated again with the walls' scattering added to the modes' widths.", "Tunnelling isn't calculated again for the mean values without four-phonon scattering and with one isotope of each element, but is held at 0.74 W/(m K).", "By the fitted force constants, the lowest optical mode at Γ is 105 cm⁻¹, moving the atoms mostly along c, with 70% of its kinetic energy on Zn and 15% on O; and the lowest mode of the waves that double the cell, at q = (1/2, 0, 1/2), is 87 cm⁻¹, moving the atoms mostly along c, with 82% of its kinetic energy on Zn and 11% on Sc (10% on Sc1). A mode can be low because its atoms are heavy, so these shares needn't show which atom is held most loosely.", "At 600 K its phonons are strongly damped. Heat then also shifts their frequencies, which is left out, and can change the value by a third or more.", "A separate calculation of its harmonic spectrum, by frozen waves, found no imaginary mode at its own wavevectors."]}, "run_times": {"this_property": ["Drawing of randomly displaced supercells: 1 s on 4 vCPUs (AMD EPYC).", "r²SCAN single point, 144 runs: from 10 s (30 atoms, 9 k-points) to 29 s (50 atoms, 9 k-points) on 4 vCPUs (AMD EPYC), summing to 41 min.", "r²SCAN single point, 2 runs (50 atoms, 12 k-points): 9 to 10 s each on 16 vCPUs (AMD EPYC).", "r²SCAN DFPT permittivity and Born charges with their ground state (10 atoms, 98 k-points, further k-points of its own for the field's response): 11 s on 16 vCPUs (AMD EPYC).", "phono3py and FourPhonon, phonon Boltzmann transport with three-phonon scattering and randomly sampled four-phonon processes, after a fit of force constants to given forces (10 atoms, 1,089 three-phonon q-points): 4.0 min on 16 vCPUs (AMD EPYC).", "Together these used 4.0 vCPU-hours."]}}